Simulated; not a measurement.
{"formula": "MnSnSb", "space_group": "Fmmm", "property": "band gap", "method": {"name": "HSE06, without phonons or spin–orbit coupling", "program": "dft", "known_error": "In our tests HSE06 closed several narrow gaps, of up to 0.3 eV, and an optical one of 0.75 eV. A zero can also be false where the real crystal has a lower symmetry."}, "notes": ["The run keeps the crystal's symmetry, so it could miss a gap that needs orbitals or charges to order.", "The remaining notes are on the crystal's structure and ground state.", "r²SCAN puts grey tin, the reference for Sn, about 0.1 eV per atom too far below white tin, the metal (against the real difference in Mehl et al., arXiv:2010.07168). So a metal's formation energy can be about 0.1 eV too high for each Sn atom, as our fit to measured intermetallics also finds, with a wide scatter. That changes its energy above the hull only where elemental Sn is a competing phase.", "r²SCAN can give a metal moments that are too large, or that the real one lacks, and can choose the wrong order.", "r²SCAN's large moments on Mn made several metals' volumes over 5% too large in our tests."], "caution": "The crystal's structure or ground state is in some doubt; see the notes after the results.", "values": {"band_gap_eV": 0.0}, "structure": {"cell": {"a": 5.825, "b": 9.179, "c": 9.712}, "sites": [["Mn", "8f", 0.25, 0.25, 0.25], ["Sn", "8h", 0, 0.1649, 0], ["Sb", "8i", 0, 0, 0.3403]], "relaxed_in": "r²SCAN", "starting_structure": "a calculated one, made by putting other elements into a structure from the Materials Project or the Crystallography Open Database and relaxing it with the learned potential PET-OMat"}, "ground_state": {"method": "r²SCAN", "program": "dft", "energy_above_hull_meV_per_atom": 175, "band_gap_eV": 0.0, "band_gap_with_spin_orbit_eV": 0.0, "magnetic_order": "antiferromagnetic"}, "notes_on_the_results": {"notes": ["The remaining notes are on the crystal's structure and ground state.", "Against the structure on which the magnetic orders were first compared, the lowest one's relaxation strains the crystal by up to 3.6%."]}, "run_times": {"this_property": ["HSE06 single point with band energies (6 atoms, 5×5×5 k-mesh, bands at 7 k-points, spin-polarised): 3.2 min on 16 vCPUs (Intel Xeon).", "HSE06 single point (6 atoms, 5×5×5 k-mesh, spin-polarised): 44 s on 16 vCPUs (AMD EPYC).", "Together these used 64 vCPU-minutes."]}}